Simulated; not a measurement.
{"formula": "TiSnS4", "space_group": "C2/m", "property": "band gap", "method": {"name": "HSE06, without phonons or spin–orbit coupling, but for the values that name the coupling", "program": "dft"}, "notes": ["HSE06's band edges were sought on its k-mesh, at points where the ground state's bands lie at or near their edges, and where its own levels pointed to a narrower gap. So a place that symmetry doesn't fix is usually taken from those bands, and is only rough.", "The change that spin–orbit coupling makes to the gap is from HSE06 made self-consistent with it.", "Coordinates of k are in the reciprocal axes of the conventional cell."], "caution": "The crystal's structure or ground state is in some doubt; see the notes after the results.", "structure": {"cell": {"a": 13.17, "b": 3.535, "c": 6.239, "beta": 117.33}, "sites": [["Ti", "2a", 0, 0, 0], ["Sn", "2d", 0, 0.5, 0.5], ["S", "4i", 0.1229, 0, 0.4444], ["S", "4i", 0.38, 0, 0.0343]], "relaxed_in": "r²SCAN+rVV10", "starting_structure": "a calculated one from the Alexandria database"}, "values": {"band_gap_eV": 0.56, "gap_type": "indirect", "valence_top_at": "Γ", "conduction_bottom_at": "near k = (0.99, 0.46, −0.5)", "least_direct_gap_eV": 1.26, "least_direct_gap_at": "Γ", "band_gap_with_spin_orbit_eV": 0.55, "least_direct_gap_with_spin_orbit_eV": 1.25}, "ground_state": {"method": "r²SCAN+rVV10", "program": "dft", "energy_above_hull_meV_per_atom": 74, "band_gap_eV": 0.0, "band_gap_with_spin_orbit_eV": 0.0, "magnetic_order": "none"}, "notes_on_the_results": {"notes": ["The structure was relaxed as a metal's, since r²SCAN+rVV10 leaves it no gap.", "The remaining notes are on the crystal's structure and ground state.", "The ground state's bands, in r²SCAN+rVV10, touch or overlap only slightly, and that functional can close a real gap."], "on_the_method": {"known_error": "In our tests on 27 semiconductors to which it gave under 1 eV, HSE06 missed the measured gap by 0.2 eV on average."}}, "run_times": {"this_property": ["HSE06 single point with band energies (6 atoms, 135 k-points, bands at 3 k-points): 1.9 min on 16 vCPUs (Intel Xeon).", "HSE06 single point (6 atoms, 135 k-points): 38 s on 16 vCPUs (AMD EPYC).", "HSE06+SOC single point with band energies (6 atoms, 135 k-points, bands at 1 k-point): 3.3 min on 16 vCPUs (AMD EPYC).", "Together these used 93 vCPU-minutes."]}}